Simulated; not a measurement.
{"formula": "MgZnO2", "space_group": "R-3m", "property": "Seebeck coefficient against doping and temperature", "of": {"carriers": "holes"}, "method": {"name": "Boltzmann equation at a constant relaxation time, on r²SCAN's bands with spin–orbit coupling", "program": "The DFT code and BoltzTraP2 26.3.1"}, "notes": ["BoltzTraP2 interpolated the bands from 430 k-points that symmetry leaves distinct, and misses further points near the edges by about 2 meV.", "Each mass is that of one parabolic band with as many holes and the same conductivity or Seebeck coefficient.", "The values without an axis are for grains of all orientations side by side.", "While one sign of carrier conducts, the coefficient depends on how the relaxation time changes with energy, and not on its length. The second set of values has scattering in proportion to the density of states, which in doped crystals missed measurements by more, nearly always falling short, and sometimes had the wrong sign.", "Doping only moves the Fermi level in the static crystal's bands, which is crude at 10²¹ per cm³. Phonon drag and polarons are left out, and whether the crystal can be so doped or so heated isn't calculated.", "The remaining notes are on the crystal's structure and ground state.", "The gap in r²SCAN is typically 20 to 30% too narrow, by our tests."], "caution": "Some of these results are doubtful; see the notes after them.", "structure": {"cell": {"a": 3.001, "c": 14.626}, "sites": [["Mg", "3a", 0, 0, 0], ["Zn", "3b", 0, 0, 0.5], ["O", "6c", 0, 0, 0.2523]], "relaxed_in": "r²SCAN", "starting_structure": "a calculated one from the Alexandria database"}, "values": {"net_doping_per_cm3": [1e+18, 1e+19, 1e+20, 1e+21], "seebeck_coefficient_microvolt_per_K": {"300 K": [712, 515, 324, 185], "600 K": [867, 669, 472, 284], "900 K": [920, 721, 523, 327]}, "seebeck_coefficient_with_scattering_by_density_of_states_microvolt_per_K": {"300 K": [614, 416, 224, 67], "600 K": [740, 542, 347, 171], "900 K": [827, 629, 432, 245]}, "seebeck_coefficient_by_axis_microvolt_per_K": {"a": {"300 K": [699, 501, 309, 165], "600 K": [851, 653, 456, 271], "900 K": [913, 715, 517, 322]}, "c": {"300 K": [745, 548, 360, 226], "600 K": [893, 695, 497, 303], "900 K": [929, 731, 532, 334]}}, "conductivity_over_relaxation_time_1e18_per_ohm_m_s": {"300 K": [0.013, 0.13, 1.3, 14], "600 K": [0.014, 0.14, 1.4, 14], "900 K": [0.013, 0.13, 1.3, 13]}, "conductivity_over_relaxation_time_by_axis_1e18_per_ohm_m_s": {"a": {"300 K": [0.014, 0.14, 1.4, 13], "600 K": [0.013, 0.13, 1.3, 12], "900 K": [0.012, 0.12, 1.2, 12]}, "c": {"300 K": [0.011, 0.11, 1.1, 14], "600 K": [0.016, 0.16, 1.6, 17], "900 K": [0.017, 0.17, 1.7, 17]}}, "fermi_level_below_the_valence_band_top_eV": {"300 K": [-0.14, -0.08, -0.01, 0.07], "600 K": [-0.35, -0.23, -0.11, 0.02], "900 K": [-0.59, -0.41, -0.24, -0.05]}, "conductivity_mass_in_electron_masses": {"300 K": [2.2, 2.2, 2.2, 2.1], "600 K": [2.0, 2.0, 2.0, 2.0], "900 K": [2.1, 2.1, 2.1, 2.1]}, "seebeck_mass_in_electron_masses": {"300 K": [5.4, 5.5, 5.7, 8.5], "600 K": [9.0, 9.0, 9.1, 9.6], "900 K": [9.0, 9.0, 9.1, 9.1]}, "highest_power_factor_over_relaxation_time_1e10_W_per_m_K2_s": {"300 K": 47, "600 K": 110, "900 K": 140}, "doping_at_that_power_factor_per_cm3": {"300 K": 1e+21, "600 K": 1e+21, "900 K": 1e+21}, "seebeck_coefficient_at_that_power_factor_microvolt_per_K": {"300 K": 185, "600 K": 284, "900 K": 327}, "gap_of_these_bands_eV": 3.38}, "ground_state": {"method": "r²SCAN", "program": "dft", "energy_above_hull_meV_per_atom": 50, "magnetic_order": "none"}, "notes_on_the_results": {"notes": ["The bands have a gap of 3.38 eV, against a gap of 3.38 eV without spin–orbit coupling.", "Within 0.3 eV of their top, the valence bands have maxima at the zone-boundary point k = (0, 0, 1.5) (one valley, shared by 2 bands), at a point near k = (0.17, 0.18, 0.01) (6 valleys, 0.11 eV lower) and at the zone-boundary point k = (0, 0.5, 1) (3 valleys, 0.24 eV lower). Here k is in the reciprocal axes of the conventional cell. Valleys with a barrier of under 15 meV between them count as one.", "The highest power factor is sought among the dopings of 10¹⁷ to 10²¹ per cm³ that give the coefficient the carriers' own sign, and leave the Fermi level within 0.5 eV of the gap. At 300, 600 and 900 K it is still rising at one of those limits."], "on_the_method": {"known_error": "In our only tests with gaps over 1 eV in r²SCAN, on three oxides and TiCoSb, whose gaps reach 2.2 eV, it fell short of all 14 measured coefficients, typically by a third."}}, "run_times": {"this_property": ["r²SCAN+SOC single point with band energies, 2 runs (4 atoms, 256 k-points): 8 s (bands at 41 k-points) and 11 s (bands at 132 k-points) on 4 vCPUs (AMD EPYC).", "r²SCAN+SOC single point with band energies (4 atoms, 256 k-points, bands at 297 k-points): 7 s on 16 vCPUs (AMD EPYC).", "BoltzTraP2, band interpolation and Boltzmann transport (4 atoms, 6 bands, 430 irreducible k-points): 16 s on 4 vCPUs (AMD EPYC).", "BoltzTraP2, band interpolation and search for valleys (4 atoms, 6 bands, 430 irreducible k-points): 11 s on 4 vCPUs (AMD EPYC).", "Together these used 4.9 vCPU-minutes."]}}